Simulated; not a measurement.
{"formula": "SnBr2", "space_group": "P6_3/m", "property": "effective masses", "method": {"name": "r²SCAN+rVV10 without spin–orbit coupling or phonons, as the bare bands' conductivity masses, averaged over each edge's carriers at 300 K", "program": "The DFT code and BoltzTraP2 26.3.1", "known_error": "In our tests against HSE06 with spin–orbit coupling, r²SCAN's mean masses were 8% off for the electrons of 12 semiconductors and 13% off for the holes of nine, which were mostly too light."}, "notes": ["A carrier's mass is the harmonic mean over directions.", "The distance to the next band is the least at one k-point, among the states within 0.1 eV of the edge.", "Spin–orbit coupling on its heavy atoms can change the masses markedly.", "The remaining notes are on the crystal's structure and ground state.", "The gap of a halide in r²SCAN+rVV10 is typically 25 to 35% too narrow, by our tests."], "structure": {"cell": {"a": 12.351, "c": 4.326}, "sites": [["Sn", "6h", 0.1061, 0.4138, 0.25], ["Br", "6h", 0.2417, 0.2344, 0.25], ["Br", "6h", 0.5177, 0.1358, 0.25]], "relaxed_in": "r²SCAN+rVV10", "starting_structure": "a calculated one from the Materials Project"}, "values": {"electron_mass_mₑ": 0.65, "electron_masses_by_direction_mₑ": {"in the ab plane": 1.0, "along c": 0.39}, "electron_density_of_states_mass_mₑ": 1.3, "effective_density_of_conduction_states_at_300_K_per_cm3": 3.6e+19, "conduction_bottom_at": "M", "distance_to_the_next_conduction_band_eV": 0.03, "hole_mass_mₑ": 2.5, "hole_masses_by_direction_mₑ": {"in the ab plane": 5.4, "along c": 1.2}, "hole_density_of_states_mass_mₑ": 5.3, "effective_density_of_valence_states_at_300_K_per_cm3": 3.1e+20, "valence_top_at": "M", "distance_to_the_next_valence_band_eV": 0.0}, "ground_state": {"method": "r²SCAN+rVV10", "program": "dft", "energy_above_hull_meV_per_atom": 0, "magnetic_order": "none"}, "run_times": {"this_property": ["r²SCAN+rVV10 single point with band energies, 5 runs (18 atoms, 24 k-points): from 8 s (bands at 24 k-points) to 40 s (bands at 320 k-points) on 16 vCPUs (AMD EPYC), summing to 2.6 min.", "BoltzTraP2, band interpolation and Boltzmann transport (18 atoms, 9 bands, 380 irreducible k-points): 3 s on 4 vCPUs (AMD EPYC).", "Together these used 41 vCPU-minutes."]}}